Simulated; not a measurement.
{"material": "amorphous Al₀.₇Y₀.₃O₁.₅ on monolayer WSe₂", "family": "amorphous insulators on monolayer channels", "design": {"channel": "WSe2", "host": "Al", "guest": "Y", "share": 0.3, "nitrogen": 0}, "what": "one cell of amorphous Al₀.₇Y₀.₃O₁.₅", "formula": "Al32Y14O69", "method": "Quenched from the melt with the learned potential PET-MAD, which also gave the vibrations, and relaxed with its cell in r²SCAN (our DFT code). The gap with vibrations is from one snapshot, so its difference from the gap at rest is noisy. A gap is at Γ. It passes over one filled level for every 20 anions, and up to as many empty ones that are spread over fewer than ten atoms. Our DFT code is version 0.2.0, and VASP is version 6.6.1, in our patched build r10. PET-MAD gives forces in two ways, as the gradient of its energy and by a quicker direct prediction, which needn't agree with it. This cell was quenched with the gradient, and the glasses in the method's own check against measurements with the direct forces. The optical permittivity is from r²SCAN in VASP.", "check_against_measurements": {"summary": "This method failed its check, against 20 barriers for holes by photoemission on MoS₂ and WS₂ of one or more layers. A change of insulator was 1.31 eV off (root mean square), where 0.5 was allowed and predicting no change gives 1.28. The values were 1.0 eV off, and the worst, one each of TiO₂ and ZnO, 2.5 eV. Three changes of channel on silica were 0.95 eV off, against 0.57. Six conduction edges by internal photoemission were from 0.4 eV too low to 1.4 eV too high. These figures are from before hydrogen was tethered to the anions in the melt. The channel's gap, which the barrier for electrons subtracts, is unchecked, as are the density, the permittivity and the bonds.", "properties": {}}, "caveats": ["By our own rule, a cell is partly crystallised if its cations' strongest Bragg peak is over half a perfect crystal's. Glassy ones have 0.15 to 0.4 of it, and some lie between.", "The hybrid's gaps of these glasses can miss those of real films by about 2 eV either way. Silica's is 9.9 eV against a measured 8.9 (Afanas'ev and Stesmans, 2000)."], "quench_ps": 13.8, "partly_crystallised": false, "density_g_cm3": 3.718, "optical_permittivity_zz": 3.104, "gap_ev": {"r2scan": 4.515, "hse06": 5.541, "dielectric_dependent_pbe0": 6.968, "dielectric_dependent_pbe0_with_vibrations": 6.645}, "cations": {"Al": {"anions_around": 4.344, "median_bond_angstrom": 1.777}, "Y": {"anions_around": 6.857, "median_bond_angstrom": 2.331}}, "largest_force_left_ev_angstrom": 0.048, "structure_from_learned_potential": {"lattice_angstrom": [[11.289, 0.0, 0.0], [0.0, 11.289, 0.0], [0.0, 0.0, 11.289]], "sites_fractional": [["O", 0.9924, 0.2675, 0.911], ["Y", 0.6696, 0.686, 0.1543], ["Y", 0.372, 0.7629, 0.0098], ["O", 0.2621, 0.3845, 0.1604], ["O", 0.7671, 0.1886, 0.5129], ["O", 0.9886, 0.2693, 0.1711], ["O", 0.5162, 0.054, 0.5873], ["Al", 0.2291, 0.5358, 0.1193], ["O", 0.7618, 0.8942, 0.9487], ["O", 0.992, 0.0279, 0.2998], ["O", 0.0907, 0.565, 0.4695], ["O", 0.8184, 0.079, 0.1029], ["O", 0.7998, 0.5572, 0.7587], ["O", 0.8464, 0.9286, 0.442], ["O", 0.1227, 0.1815, 0.7164], ["Al", 0.7122, 0.5087, 0.6292], ["Y", 0.4384, 0.9442, 0.7361], ["O", 0.2567, 0.8958, 0.6233], ["O", 0.3692, 0.8543, 0.1778], ["Y", 0.3909, 0.7128, 0.3103], ["Al", 0.8908, 0.0859, 0.4445], ["Al", 0.1153, 0.6859, 0.3755], ["Al", 0.8101, 0.5559, 0.418], ["Y", 0.6446, 0.3669, 0.0648], ["Al", 0.6036, 0.3454, 0.8066], ["O", 0.4598, 0.2865, 0.7736], ["Al", 0.3131, 0.0251, 0.9545], ["Al", 0.5675, 0.9624, 0.4699], ["Al", 0.0712, 0.3308, 0.7782], ["O", 0.8716, 0.0779, 0.795], ["O", 0.1385, 0.6859, 0.7419], ["O", 0.8097, 0.1375, 0.3106], ["O", 0.2308, 0.7771, 0.4107], ["O", 0.0622, 0.9281, 0.7823], ["O", 0.5772, 0.7651, 0.0054], ["Al", 0.6016, 0.701, 0.4813], ["O", 0.5895, 0.9996, 0.116], ["O", 0.3116, 0.2648, 0.598], ["O", 0.6544, 0.5427, 0.4483], ["Y", 0.0425, 0.413, 0.3054], ["O", 0.9083, 0.2979, 0.7101], ["Al", 0.6864, 0.088, 0.1935], ["O", 0.4555, 0.329, 0.0204], ["O", 0.002, 0.7892, 0.5835], ["Al", 0.8556, 0.9336, 0.062], ["O", 0.4627, 0.7483, 0.7822], ["O", 0.6025, 0.0642, 0.3499], ["O", 0.3731, 0.5234, 0.6959], ["Al", 0.563, 0.4591, 0.3478], ["Al", 0.2859, 0.9096, 0.4698], ["Al", 0.857, 0.5264, 0.9033], ["Al", 0.2904, 0.226, 0.7545], ["O", 0.8298, 0.8354, 0.1841], ["O", 0.9765, 0.2642, 0.4421], ["O", 0.8366, 0.4087, 0.0045], ["Al", 0.928, 0.1327, 0.2039], ["O", 0.653, 0.2393, 0.2063], ["Al", 0.7708, 0.9579, 0.8032], ["Al", 0.8376, 0.8231, 0.5617], ["O", 0.5859, 0.4796, 0.8873], ["O", 0.2033, 0.3451, 0.397], ["Y", 0.5093, 0.245, 0.5844], ["Y", 0.9701, 0.66, 0.1405], ["O", 0.2249, 0.3391, 0.8418], ["O", 0.2519, 0.0468, 0.4063], ["Al", 0.3262, 0.3609, 0.3052], ["Al", 0.3536, 0.2596, 0.1086], ["O", 0.6478, 0.3714, 0.6606], ["O", 0.0996, 0.4234, 0.6524], ["O", 0.6149, 0.6308, 0.6509], ["O", 0.007, 0.5112, 0.8503], ["O", 0.5841, 0.32, 0.4182], ["Y", 0.6709, 0.7078, 0.8305], ["O", 0.0581, 0.4816, 0.092], ["Al", 0.92, 0.888, 0.3098], ["O", 0.3081, 0.1163, 0.0767], ["Y", 0.3814, 0.4504, 0.881], ["O", 0.651, 0.8442, 0.527], ["O", 0.3213, 0.0863, 0.8118], ["Y", 0.4063, 0.0273, 0.2491], ["O", 0.0028, 0.7618, 0.3074], ["O", 0.0016, 0.956, 0.0363], ["O", 0.9923, 0.0655, 0.5657], ["Y", 0.1532, 0.1777, 0.5027], ["O", 0.8225, 0.6743, 0.5144], ["Al", 0.9799, 0.3554, 0.0401], ["O", 0.2445, 0.5778, 0.959], ["O", 0.3958, 0.2322, 0.2587], ["Al", 0.8725, 0.2985, 0.5584], ["O", 0.4072, 0.4769, 0.3685], ["Al", 0.5938, 0.9287, 0.976], ["O", 0.1525, 0.5995, 0.246], ["O", 0.4422, 0.942, 0.9427], ["O", 0.8828, 0.5382, 0.2853], ["O", 0.5886, 0.7231, 0.3212], ["O", 0.3674, 0.6141, 0.1404], ["Al", 0.68, 0.209, 0.37], ["Al", 0.0143, 0.0655, 0.719], ["Al", 0.8517, 0.23, 0.8403], ["Al", 0.1164, 0.6187, 0.8807], ["O", 0.0518, 0.7277, 0.9716], ["Al", 0.0806, 0.8786, 0.9348], ["O", 0.6189, 0.4986, 0.2064], ["O", 0.7049, 0.2553, 0.8818], ["Y", 0.9847, 0.5892, 0.6394], ["O", 0.8044, 0.6406, 0.9982], ["O", 0.4333, 0.9044, 0.4116], ["O", 0.8424, 0.4529, 0.5364], ["Y", 0.2524, 0.4665, 0.5553], ["Al", 0.1229, 0.8274, 0.6734], ["O", 0.6173, 0.9686, 0.815], ["O", 0.2304, 0.8933, 0.952], ["Al", 0.4568, 0.6476, 0.6636], ["O", 0.445, 0.6831, 0.5135], ["O", 0.8004, 0.8345, 0.7161]]}, "structure_after_r2scan": {"lattice_angstrom": [[11.419, -0.226, 0.154], [-0.226, 11.198, 0.139], [0.154, 0.139, 11.228]], "sites_fractional": [["O", 0.9871, 0.2705, 0.9127], ["Y", 0.6655, 0.6949, 0.1512], ["Y", 0.3695, 0.7621, 0.006], ["O", 0.263, 0.3841, 0.158], ["O", 0.7655, 0.1835, 0.5158], ["O", 0.9891, 0.273, 0.1724], ["O", 0.5089, 0.0601, 0.5821], ["Al", 0.2254, 0.5361, 0.1188], ["O", 0.7578, 0.8978, 0.9511], ["O", 0.9921, 0.0288, 0.2993], ["O", 0.0889, 0.56, 0.4686], ["O", 0.8226, 0.0788, 0.1037], ["O", 0.8005, 0.5592, 0.7585], ["O", 0.8482, 0.9196, 0.4472], ["O", 0.1216, 0.1769, 0.7184], ["Al", 0.7163, 0.5186, 0.6263], ["Y", 0.4413, 0.9428, 0.7338], ["O", 0.2618, 0.8965, 0.6245], ["O", 0.3646, 0.8552, 0.174], ["Y", 0.3842, 0.7135, 0.3072], ["Al", 0.8905, 0.0839, 0.4478], ["Al", 0.1114, 0.6864, 0.375], ["Al", 0.8148, 0.559, 0.4194], ["Y", 0.6455, 0.3712, 0.0658], ["Al", 0.602, 0.3504, 0.8067], ["O", 0.4588, 0.29, 0.7754], ["Al", 0.316, 0.0255, 0.952], ["Al", 0.5572, 0.9655, 0.4676], ["Al", 0.0771, 0.3215, 0.7794], ["O", 0.872, 0.0781, 0.799], ["O", 0.146, 0.6821, 0.7405], ["O", 0.8113, 0.133, 0.3137], ["O", 0.2274, 0.777, 0.4118], ["O", 0.062, 0.9229, 0.7819], ["O", 0.571, 0.766, 0.0025], ["Al", 0.5898, 0.7024, 0.4781], ["O", 0.5905, 0.002, 0.1129], ["O", 0.3139, 0.2695, 0.5972], ["O", 0.6582, 0.5517, 0.4441], ["Y", 0.0428, 0.4116, 0.3106], ["O", 0.9116, 0.2982, 0.7077], ["Al", 0.688, 0.0875, 0.1928], ["O", 0.4596, 0.3295, 0.0195], ["O", 0.0134, 0.7834, 0.5847], ["Al", 0.8548, 0.9345, 0.0601], ["O", 0.4582, 0.7437, 0.7856], ["O", 0.6015, 0.0651, 0.3455], ["O", 0.3708, 0.5162, 0.7009], ["Al", 0.5682, 0.4623, 0.3471], ["Al", 0.2823, 0.9113, 0.469], ["Al", 0.8554, 0.5318, 0.9041], ["Al", 0.2961, 0.2281, 0.755], ["O", 0.8284, 0.8343, 0.187], ["O", 0.9759, 0.2598, 0.4454], ["O", 0.8383, 0.4147, 0.0124], ["Al", 0.9282, 0.1333, 0.2055], ["O", 0.6651, 0.2411, 0.2046], ["Al", 0.7695, 0.9559, 0.8011], ["Al", 0.8616, 0.8166, 0.5697], ["O", 0.5865, 0.4889, 0.8829], ["O", 0.2037, 0.347, 0.3968], ["Y", 0.5094, 0.252, 0.5832], ["Y", 0.9675, 0.6581, 0.1418], ["O", 0.226, 0.3314, 0.848], ["O", 0.2482, 0.049, 0.4066], ["Al", 0.3273, 0.3608, 0.3029], ["Al", 0.3513, 0.2599, 0.1071], ["O", 0.6479, 0.3774, 0.6587], ["O", 0.1105, 0.4228, 0.6581], ["O", 0.6097, 0.6293, 0.6497], ["O", 0.0028, 0.5153, 0.852], ["O", 0.595, 0.3222, 0.4149], ["Y", 0.6623, 0.6968, 0.8322], ["O", 0.0618, 0.4852, 0.092], ["Al", 0.9196, 0.8863, 0.3104], ["O", 0.3082, 0.1149, 0.0744], ["Y", 0.38, 0.4514, 0.886], ["O", 0.6246, 0.8452, 0.5295], ["O", 0.324, 0.0849, 0.8064], ["Y", 0.4051, 0.0279, 0.2439], ["O", 0.9999, 0.7606, 0.3082], ["O", 0.0008, 0.951, 0.0339], ["O", 0.9891, 0.059, 0.5687], ["Y", 0.1544, 0.1776, 0.5052], ["O", 0.8265, 0.6686, 0.5268], ["Al", 0.9785, 0.3604, 0.0403], ["O", 0.2453, 0.5795, 0.9579], ["O", 0.3952, 0.2338, 0.256], ["Al", 0.869, 0.2964, 0.5591], ["O", 0.4135, 0.4712, 0.3702], ["Al", 0.593, 0.9315, 0.9727], ["O", 0.1526, 0.6035, 0.2455], ["O", 0.4435, 0.9462, 0.9409], ["O", 0.8864, 0.5338, 0.2872], ["O", 0.578, 0.7249, 0.3178], ["O", 0.3662, 0.6123, 0.1395], ["Al", 0.6853, 0.2083, 0.3699], ["Al", 0.0115, 0.06, 0.7218], ["Al", 0.8498, 0.2315, 0.8399], ["Al", 0.1188, 0.6169, 0.882], ["O", 0.0537, 0.7238, 0.9715], ["Al", 0.0826, 0.8766, 0.935], ["O", 0.6212, 0.5035, 0.2028], ["O", 0.7054, 0.2646, 0.8807], ["Y", 0.9912, 0.5765, 0.644], ["O", 0.7989, 0.6439, 0.9967], ["O", 0.4262, 0.9066, 0.4066], ["O", 0.8421, 0.4504, 0.534], ["Y", 0.2609, 0.4729, 0.5508], ["Al", 0.1291, 0.8249, 0.6763], ["O", 0.6194, 0.9704, 0.8106], ["O", 0.231, 0.892, 0.9492], ["Al", 0.454, 0.6445, 0.6666], ["O", 0.4344, 0.6699, 0.514], ["O", 0.8022, 0.8357, 0.7145]]}, "run_times": ["r²SCAN and HSE06 on the channel in our DFT code, 2 runs (3 to 12 atoms): 24 to 45 s each on 16 vCPUs (AMD EPYC, Intel Xeon).", "melt and quench of the film with PET-MAD, 16 runs (147 atoms): 1,697 to 2,931 s each on 4 vCPUs (AMD EPYC).", "relaxation of the sheet on the film with PET-MAD and D3, 16 runs (183 atoms): 533 to 839 s each on 4 vCPUs (AMD EPYC).", "r²SCAN+rVV10 relaxation of the stack in our DFT code, 16 runs (183 atoms): 62 to 148 s each on 16 vCPUs (AMD EPYC, Intel Xeon).", "melt, quench and vibrations of the glass with PET-MAD, on its energy's gradient, 6 runs (115 atoms): 2,266 to 3,329 s each on 4 vCPUs (AMD EPYC, Intel Xeon).", "r²SCAN relaxation of the glass in our DFT code, 6 runs (115 atoms): 130 to 375 s each on 16 vCPUs (Intel Xeon).", "levels of the glass in our DFT code, once with HSE06 and twice with dielectric-dependent PBE0, 6 runs (115 atoms): 246 to 623 s each on 16 vCPUs (Intel Xeon)."]}